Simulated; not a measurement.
{"title": "Rh dissolved in TaC", "series": ["Guests in TaC, between the sites", "Guests in TaC, on the C site", "Guests in TaC, on the Ta site", "Rh in conducting carbides, between the sites", "Rh in conducting carbides, on a metal's site", "Rh in conducting carbides, on a non-metal's site"], "method": "Plane-wave PAW DFT in our DFT code, in a neutral periodic cell of the ideal crystal, of fixed size, at 0 K, with no zero-point energy or spin–orbit coupling. The learned potential PET-OMat-S 1.0 proposed starting structures, and gives none of the values. r²SCAN relaxed them with quicker settings: a 2×2×2 k-mesh, a smearing of 0.2 eV, coarser grids, larger cores for a host's late metals, and plane waves that fade out around 390 eV. r²SCAN's energies are single points at those structures, on a 5×5×5 mesh (interpolated from a coarser one) with that cutoff at 450 eV and a search for lower electronic and magnetic states, and are extrapolated from a smearing of 0.1 eV to none. PBEsol, RPBE and optB86b-vdW gave single points on the coarse mesh, with spin only where r²SCAN has moments and with those structures stretched to each one's own lattice, and take r²SCAN's correction for the mesh. Tantalum has 13 valence electrons.", "definitions": "A solution energy is that of putting one guest atom in the crystal, and is positive where that costs energy. The guest comes from face-centred cubic Rh. A removed host atom goes to a reservoir at either of two limits. Each is where the host meets that pure element (body-centred cubic Ta; diamond) or, if that comes first, where the other element's vacancies cost nothing. Each method has its own limits, which are named as in r²SCAN. These are outer bounds, which ignore antisites, the host's other compounds and any that the guest would form. A relaxation volume is by how much the defect would swell a free crystal, from the cell's pressure. The strain energy is roughly what that swelling would take off the solution energy, and hasn't been taken off. A route's highest saddle includes the making of any vacancy, and so is its activation energy in equilibrium, along its easiest direction. Routes and sites that aren't listed aren't compared, and may be lower.", "known_errors": "These solution energies haven't been checked against measurements. Interstitials' barriers in compounds haven't been checked against measurements. In compounds, activation energies were on average 51% off the measured ones, and 9 of 10 were too high. That misses our mark for the values. In tests, a final mesh 1.6 times as dense moved 9 solution energies by 0.03 eV on average (0.9% of their size, and 0.06 eV at most). Cells of twice the size moved 15 solution energies by 0.05 eV on average (1.4% of their size, and 0.19 eV at most). VASP in our DFT code's place moved 9 solution energies by 0.01 eV on average (0.3% of their size, and 0.03 eV at most).", "host": {"name": "TaC", "structure": "rock salt", "space_group": "Fm-3m (225)", "r²SCAN lattice constants, Å": [4.462, 4.462, 4.462], "r²SCAN bulk modulus, GPa": 336, "supercell": "128 sites, at least 12.62 Å from their images", "formation energy, eV per atom": {"r²SCAN": -0.74, "PBEsol": -0.68, "RPBE": -0.65, "optB86b-vdW": -0.7}, "r²SCAN mean Bader charges, e": {"Ta": 2.01, "C": -2.01}, "r²SCAN chemical potentials, in eV from the pure elements'": {"Ta-rich (where C vacancies cost nothing)": {"Ta": -0.85, "C": -0.63}, "C-rich": {"Ta": -1.48, "C": 0.0}}}, "sites": {"on the Ta site": {"solution energy, eV": {"against pure Ta": {"r²SCAN": 3.69, "PBEsol": 3.85, "RPBE": 3.65, "optB86b-vdW": 3.76}, "Ta-rich (where C vacancies cost nothing)": {"r²SCAN": 2.84, "PBEsol": 2.91, "RPBE": 2.76, "optB86b-vdW": 2.96}, "C-rich": {"r²SCAN": 2.21, "PBEsol": 2.48, "RPBE": 2.34, "optB86b-vdW": 2.36}}, "agreement": "r²SCAN, PBEsol, RPBE and optB86b-vdW put its value against pure Ta from 3.65 to 3.85 eV, a spread of 5% of r²SCAN's value.", "in r²SCAN": {"guest's nearest atoms' distances, Å": {"C": [2.24, 2.24, 2.24, 2.24, 2.24, 2.24]}, "guest's Bader charge, e": 0.57, "guest's Bader volume, Å³": 12.6, "guest's moment, μB": 0.0, "relaxation volume, Å³": -0.6, "those distances in the perfect crystal, Å": {"C": [2.23, 2.23, 2.23, 2.23, 2.23, 2.23]}, "guest's distance from the site, Å": 0.0, "largest move of a host atom, Å": 0.07, "strain energy of the fixed cell, eV": 0.0, "atoms around the guest (x y z from it, Å)": "C 0.00 0.00 -2.24; C 0.00 2.24 0.00; C 2.24 0.00 0.00; C 0.00 -2.24 0.00; C -2.24 0.00 0.00; C 0.00 0.00 2.24; Ta -2.22 0.00 -2.22; Ta 0.00 -2.22 -2.22; Ta 2.22 2.22 0.00; Ta 0.00 2.22 2.22; Ta 2.22 0.00 2.22; Ta -2.22 -2.22 0.01; Ta 0.00 2.23 -2.23; Ta 2.23 0.00 -2.23; Ta -2.23 2.23 0.00; Ta -2.23 0.00 2.23; Ta 2.23 -2.23 0.00; Ta 0.00 -2.23 2.23"}}, "on the C site": {"solution energy, eV": {"against pure C": {"r²SCAN": 4.07, "PBEsol": 4.09, "RPBE": 3.99, "optB86b-vdW": 4.03}, "Ta-rich (where C vacancies cost nothing)": {"r²SCAN": 3.44, "PBEsol": 3.66, "RPBE": 3.57, "optB86b-vdW": 3.43}, "C-rich": {"r²SCAN": 4.07, "PBEsol": 4.09, "RPBE": 3.99, "optB86b-vdW": 4.03}}, "agreement": "r²SCAN, PBEsol, RPBE and optB86b-vdW put its value against pure C from 3.99 to 4.09 eV, a spread of 2% of r²SCAN's value.", "in r²SCAN": {"guest's nearest atoms' distances, Å": {"Ta": [2.45, 2.45, 2.45, 2.45, 2.45, 2.45], "C": [3.18, 3.18, 3.18, 3.18, 3.18, 3.18, 3.18, 3.18, 3.18, 3.18, 3.18, 3.18]}, "guest's Bader charge, e": -1.37, "guest's Bader volume, Å³": 16.8, "guest's moment, μB": 0.0, "relaxation volume, Å³": 12.8, "those distances in the perfect crystal, Å": {"Ta": [2.23, 2.23, 2.23, 2.23, 2.23, 2.23]}, "guest's distance from the site, Å": 0.0, "largest move of a host atom, Å": 0.22, "strain energy of the fixed cell, eV": 0.12, "atoms around the guest (x y z from it, Å)": "Ta -2.45 0.00 0.00; Ta 0.00 2.45 0.00; Ta 0.00 0.00 -2.45; Ta 0.00 0.00 2.45; Ta 2.45 0.00 0.00; Ta 0.00 -2.45 0.00; C -2.25 0.00 -2.25; C -2.25 -2.25 0.00; C 0.00 2.25 2.25; C 2.25 2.25 0.00; C 0.00 -2.25 -2.25; C -2.25 2.25 0.00; C 0.00 2.25 -2.25; C 2.25 0.00 2.25; C -2.25 0.00 2.25; C 2.25 0.00 -2.25; C 2.25 -2.25 0.00; C 0.00 -2.25 2.25"}}, "added, as an interstitial": {"solution energy, eV": {"r²SCAN": 8.11, "PBEsol": 8.36, "RPBE": 7.99, "optB86b-vdW": 8.23}, "agreement": "r²SCAN, PBEsol, RPBE and optB86b-vdW put it from 7.99 to 8.36 eV, a spread of 5% of r²SCAN's value.", "in r²SCAN": {"form": "The guest lies off the sites, 1.93 Å from the nearest.", "guest's nearest atoms' distances, Å": {"C": [2.07, 2.07, 2.07, 2.07], "Ta": [2.35, 2.35, 2.35, 2.35]}, "guest's Bader charge, e": -0.27, "guest's Bader volume, Å³": 11.9, "guest's moment, μB": 0.0, "relaxation volume, Å³": 24.2, "atoms around the guest (x y z from it, Å)": "C 1.20 1.20 -1.19; C -1.19 1.20 1.20; C 1.20 -1.19 1.20; C -1.20 -1.20 -1.20; Ta -1.35 -1.35 1.36; Ta 1.36 1.36 1.36; Ta 1.36 -1.35 -1.35; Ta -1.35 1.36 -1.35", "strain energy of the fixed cell, eV": 0.43}}}, "compared": {"Ta-rich (where C vacancies cost nothing)": {"lowest of these sites": {"r²SCAN": "Ta site", "PBEsol": "Ta site", "RPBE": "Ta site", "optB86b-vdW": "Ta site"}, "each route's highest saddle over the guest on its lowest site, eV": {"as an interstitial": {"r²SCAN": 6.98, "PBEsol": 7.13, "RPBE": 6.86, "optB86b-vdW": 6.9}, "by Ta vacancies": {"r²SCAN": 6.92, "PBEsol": 7.77, "RPBE": 6.59, "optB86b-vdW": 7.46}, "by C vacancies": {"r²SCAN": 3.58, "PBEsol": 3.66, "RPBE": 3.5, "optB86b-vdW": 3.38}}, "lowest of these routes": {"r²SCAN": "by C vacancies", "PBEsol": "by C vacancies", "RPBE": "by C vacancies", "optB86b-vdW": "by C vacancies"}}, "C-rich": {"lowest of these sites": {"r²SCAN": "Ta site", "PBEsol": "Ta site", "RPBE": "Ta site", "optB86b-vdW": "Ta site"}, "each route's highest saddle over the guest on its lowest site, eV": {"as an interstitial": {"r²SCAN": 7.61, "PBEsol": 7.56, "RPBE": 7.28, "optB86b-vdW": 7.49}, "by Ta vacancies": {"r²SCAN": 6.29, "PBEsol": 7.34, "RPBE": 6.17, "optB86b-vdW": 6.86}, "by C vacancies": {"r²SCAN": 5.47, "PBEsol": 4.95, "RPBE": 4.75, "optB86b-vdW": 5.17}}, "lowest of these routes": {"r²SCAN": "by C vacancies", "PBEsol": "by C vacancies", "RPBE": "by C vacancies", "optB86b-vdW": "by C vacancies"}}}, "run_times": ["r²SCAN relaxation of the perfect supercell, in our DFT code (128 atoms): 65 s on 16 vCPUs (AMD EPYC).", "r²SCAN single points at the full cutoff, on the fine mesh with a search for lower electronic states, and on the coarse mesh, in our DFT code (128 atoms): 529 s on 16 vCPUs (AMD EPYC).", "single points in PBEsol, RPBE, optB86b-vdW, in our DFT code (128 atoms): 109 s on 8 vCPUs (AMD EPYC).", "relaxations of a reference crystal or molecule in each functional, in our DFT code, 8 runs (1 to 8 atoms): 5 to 21 s each on 8 vCPUs (AMD EPYC).", "a search for single sites' forms with the learned potential PET-OMat-S 1.0, which only proposes structures, 2 runs (128 atoms): 91 to 124 s each on 4 vCPUs (AMD EPYC, Intel Xeon).", "r²SCAN relaxations of one site, in our DFT code, 2 runs (128 atoms): 223 to 227 s each on 8 vCPUs (AMD EPYC 9755).", "r²SCAN single points at the full cutoff, on the fine mesh with a search for lower electronic states, and on the coarse mesh, in our DFT code, 5 runs (128 to 129 atoms): 33 to 36 s each on one H100.", "single points in PBEsol, RPBE, optB86b-vdW, in our DFT code, 3 runs (128 to 129 atoms): 10 to 19 s each on one H100.", "a search for forms and paths with the learned potential PET-OMat-S 1.0, which only proposes structures (129 atoms): 556 s on 8 vCPUs (AMD EPYC).", "a stretch of the search for the lowest path, which is many r²SCAN relaxations and elastic bands, in our DFT code (129 atoms): 197 s on one H100."]}